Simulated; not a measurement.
{"formula": "Li4PtCrO6", "space_group": "C2", "property": "refractive index and optical absorption", "method": {"name": "r²SCAN by independent particles, moved to HSE06's gap, without excitons, local fields, phonons or spin–orbit coupling", "program": "dft", "known_error": "We have no test on magnets, and in our tests on 54 other crystals with direct gaps over 1.2 eV, it missed the refractive index measured below the gap by 3% on average."}, "notes": ["HSE06 can hold up moments and open a false gap in a compound that is really a metal, as many with one d electron or a mixed valence are.", "The onsets share the error of HSE06's gap. In our tests on 44 magnetic insulators of 3d metals, HSE06 missed the measured gap, mostly an edge of absorption, by 0.7 eV on average, and was usually too wide.", "Coordinates of k are in the reciprocal axes of the conventional cell.", "The remaining notes are on the crystal's structure and ground state.", "r²SCAN can choose the wrong magnetic order, or give one to a crystal that really has none."], "caution": "Some of these results are doubtful; see the notes after them.", "values": {"refractive_index_at_long_wavelengths": 2.33, "electronic_permittivity": 5.42, "refractive_index_at_589_nm": 2.75, "refractive_index_at_589_nm_by_polarisation": {"at 3° from c": 2.31, "nearly perpendicular to the bc plane": 2.81, "along b": 3.1}, "birefringence_at_long_wavelengths": 0.244, "birefringence_at_589_nm": 0.793, "abbe_number": null, "onset_of_direct_absorption_at_1_per_μm_eV": 1.96, "onset_above_band_gap_eV": 0.17, "onset_of_direct_absorption_at_10_per_μm_eV": 2.17, "direct_absorption_at_589_nm_per_μm": 8.1, "efficiency_of_an_ideal_solar_cell_0.5_μm_thick_by_direct_absorption_percent": 21.1}, "structure": {"cell": {"a": 5.03, "b": 8.751, "c": 5.047, "beta": 109.48}, "sites": [["Li", "2a", 0, 0, 0], ["Li", "2a", 0, 0.3204, 0], ["Li", "2a", 0, 0.656, 0], ["Li", "2b", 0, 0.1563, 0.5], ["Pt", "2b", 0, 0.4921, 0.5], ["Cr", "2b", 0, 0.8241, 0.5], ["O", "4c", 0.2287, 0.6646, 0.7334], ["O", "4c", 0.2389, 0.8284, 0.274], ["O", "4c", 0.2583, 0.4808, 0.267]], "relaxed_in": "r²SCAN", "starting_structure": "a calculated one from the Open Quantum Materials Database"}, "ground_state": {"method": "r²SCAN", "program": "dft", "energy_above_hull_meV_per_atom": 36, "magnetic_order": "ferromagnetic", "kind_of_order_is_decided_in_this_method": false}, "notes_on_the_results": {"notes": ["Every transition is moved up by 1.64 eV, which makes the least direct gap 1.95 eV, as in HSE06. The band gap in HSE06 is 1.79 eV, and without phonons nothing is absorbed between the two.", "The transition across r²SCAN's least direct gap, at the zone-boundary point k = (0, 1, 0), is weak: its Kane energy 2|p|²/m is 0.01 eV, as a mean over polarisations. No transition at that point up to 3.0 eV higher has a mean Kane energy of 1 eV.", "The polarisations' onsets lie close together: their spread, from where one reaches 1 per μm to where all do, is 0.07 eV.", "Up to 9 eV, the mean ε₂, smoothed by 0.1 eV, has peaks of 2.9 at 2.2 eV, 3.2 at 2.7 eV, 1.4 at 4.1 eV and 9.2 at 7.1 eV.", "Light of 589 nm lies above the direct gap, so the index there is the real part of a complex one, which we haven't tested and which can change fast with the wavelength. The mean index doesn't rise from 656 nm to 486, where it is 2.67 and 2.62, so it has no Abbe number.", "Sunlight (AM1.5G) offers 19.9 mA/cm² above the band gap of 1.79 eV, of which a film 500 nm thick on a mirror, with no reflection at its front, absorbs 15.4 by direct transitions. With only the radiative loss of a perfect absorber with that gap, a film's efficiency would be 21.1%. That is as uncertain as the absorption near the edge.", "The shift exceeds the gap that it corrects, so the strength of the absorption near the edge is uncertain. Where that absorption is strong, the index is uncertain too, even at long wavelengths. In a magnet one shift for all transitions is crude, and those within an ion's own shell, which colour many such crystals, are missing. If p, d or f levels of Pt form a band edge, spin–orbit coupling mixes them, which can brighten a weak or forbidden transition, though not one that parity forbids.", "The remaining notes are on the crystal's structure and ground state.", "The magnetic order is undecided, since the lowest states are too close to rank with confidence.", "The gap depends on the order: in r²SCAN and on the same k-points, another state, with opposed spins and no net moment, has a gap that is 0.13 eV wider.", "Without a U, the gap in r²SCAN of a compound with moments on an open d shell can be several times too narrow."]}, "run_times": {"this_property": ["HSE06 single point (12 atoms, 4×4×4 k-mesh, spin-polarised): 42 s on 16 vCPUs (Intel Xeon).", "r²SCAN single point with independent-particle optics (12 atoms, 450 k-points, 79 bands, k·p interpolation between the k-points, spin-polarised): 61 s on 16 vCPUs (Intel Xeon).", "r²SCAN single point with independent-particle optics (12 atoms, 450 k-points, 1 k-point for the optics, 24 empty bands, spin-polarised): 93 s on 16 vCPUs (Intel Xeon).", "Together these used 52 vCPU-minutes."]}}